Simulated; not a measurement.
{"material": "amorphous Ge₁₆In₁₂Se₇₂", "nominal_atomic_percent": {"Ge": 16.0, "In": 12.0, "Se": 72.0}, "how_its_cells_were_made": "A learned potential (a NEP) cooled 6 melts of about 100 atoms (starting temperature 1200 K) at 0.7 K/ps, under 0.3 GPa, and another, PET-MAD, annealed them. VASP, in r²SCAN+rVV10 without spin, then relaxed each glass's atoms and volume at 0 K. The melts were cooled under a load, which was chosen to bring six trial glasses near their measured densities. So fast a quench leaves more disorder than a real glass has, and the composition may really crystallise or unmix.", "cell": "Number 6 of 6. One cell's values scatter about the glass's.", "atoms_in_the_cell": {"Ge": 16, "In": 12, "Se": 72}, "structure": {"method": "A learned potential's quench, last relaxed in r²SCAN+rVV10 by our DFT code.", "cubic_cell_side_angstrom": 14.452, "positions_angstrom": {"Ge": [[8.34, 8.81, 0.91], [9.86, 4.79, 12.79], [11.92, 10.23, 7.29], [1.85, 6.56, 4.24], [10.29, 4.83, 7.74], [12.48, 14.1, 11.89], [10.81, 1.72, 5.86], [1.03, 6.71, 13.13], [1.25, 0.72, 11.32], [7.05, 12.2, 10.7], [1.67, 8.64, 10.18], [7.14, 1.41, 5.52], [8.86, 10.22, 5.59], [9.07, 6.89, 10.75], [10.42, 6.54, 1.48], [6.62, 0.93, 9.17]], "In": [[1.74, 9.96, 6.85], [0.6, 13.55, 4.91], [4.44, 3.69, 5.06], [4.27, 0.62, 3.04], [6.31, 11.81, 2.62], [3.6, 6.86, 7.61], [13.71, 4.84, 1.56], [2.7, 10.84, 3.17], [0.75, 2.86, 4.33], [13.43, 1.1, 8.24], [13.96, 11.91, 9.55], [5.74, 9.36, 5.3]], "Se": [[4.07, 12.89, 1.77], [6.34, 2.52, 10.97], [7.77, 14.25, 1.82], [7.01, 11.76, 5.27], [4.32, 9.37, 7.45], [13.66, 1.65, 12.11], [9.94, 11.48, 7.33], [1.51, 1.22, 6.1], [10.64, 9.76, 4.05], [0.38, 5.22, 5.41], [4.83, 13.06, 10.79], [10.48, 8.37, 14.43], [10.45, 4.32, 0.56], [11.7, 8.46, 5.75], [7.77, 5.9, 12.53], [14.01, 4.92, 13.44], [9.11, 0.21, 5.1], [7.86, 8.17, 6.17], [5.91, 10.99, 13.76], [9.22, 9.23, 10.24], [12.29, 6.03, 8.1], [9.54, 4.97, 5.49], [5.17, 0.15, 5.43], [13.92, 11.54, 6.68], [6.94, 3.26, 3.97], [8.25, 6.94, 2.38], [2.85, 5.86, 11.84], [0.2, 13.55, 2.36], [11.24, 3.64, 4.49], [1.07, 7.5, 8.14], [7.23, 2.56, 7.55], [8.63, 10.92, 1.89], [13.8, 12.1, 12.37], [2.0, 10.88, 9.61], [4.15, 6.36, 4.96], [0.25, 3.33, 8.58], [1.93, 5.86, 1.88], [1.14, 14.13, 9.21], [11.23, 6.32, 11.59], [12.42, 14.45, 6.04], [2.77, 12.09, 5.48], [6.61, 8.76, 13.69], [6.49, 1.68, 1.86], [12.29, 6.55, 2.9], [11.7, 10.91, 12.41], [11.18, 12.0, 14.38], [10.73, 2.47, 8.14], [2.63, 2.67, 11.26], [4.73, 4.88, 8.67], [9.95, 2.67, 11.68], [7.76, 12.19, 12.96], [8.37, 13.83, 9.55], [7.04, 10.0, 9.7], [0.02, 8.45, 11.87], [10.67, 14.12, 13.44], [3.73, 7.92, 11.12], [3.55, 3.24, 7.42], [13.55, 2.42, 2.45], [11.86, 13.74, 9.62], [7.93, 1.79, 12.5], [3.09, 2.96, 2.92], [2.17, 1.15, 0.04], [2.02, 13.71, 13.06], [3.85, 2.17, 13.25], [1.11, 8.76, 4.39], [4.71, 14.07, 8.67], [8.36, 5.51, 8.93], [0.44, 11.24, 1.97], [4.9, 9.39, 2.85], [13.17, 4.62, 9.78], [1.53, 7.88, 0.7], [12.62, 9.6, 9.43]]}}, "density": {"method": "The volume that VASP's r²SCAN+rVV10 gave after the learned potential's quench.", "known_error": "It was about 4% under the measured density in 32 chalcogenide glasses and films.", "g_per_cm3": 4.53}, "thermal_conductivity": {"method": "Calculated by the harmonic theory of Allen and Feldman, in r²SCAN+rVV10 without spin, by our plane-wave PAW DFT code. That relaxed the cell's atoms again at its volume, to 0.003 eV/Å, and found its force constants by perturbation theory, at 300 eV and Γ. They were interpolated to 4×4×4 wavevectors, with the long-ranged forces of the Born charges. A mode's diffusivity sums its couplings to the others by the heat flux, and we gave that sum's delta function a Gaussian's standard deviation of 0.4 meV, which is four spacings of the lower half of the modes. The modes have Bose–Einstein statistics, and the structure is frozen at every temperature. Anharmonicity, the long free paths of sound waves, any electrons' heat and a film's interfaces are left out.", "known_error": "It usually reads low, and it failed its check on changes. For about 35 chalcogenide glasses and films at room temperature, it gave a median of about 0.75 of the measured value, and 0.6 to 1.15 for eight in ten. Most bulk selenides read about 0.7, as did Ge₂Sb₂Te₅, the best-measured film, while one laboratory's films and two Te-rich glasses mostly read high. It followed the changes among bulk Ge–Ga–Se glasses, but among like tellurides it did worse than assuming none. Other temperatures are unchecked, and many such glasses soften or crystallise below 600 K.", "at_300_k_w_per_m_k": 0.133, "along_x_y_and_z_at_300_k_w_per_m_k": [0.124, 0.156, 0.121], "by_temperature_w_per_m_k": {"100 K": 0.121, "150 K": 0.128, "200 K": 0.131, "250 K": 0.132, "300 K": 0.133, "400 K": 0.134, "500 K": 0.135, "600 K": 0.135}}, "dielectric_response": {"method": "Perturbation theory in r²SCAN+rVV10 by our DFT code, on one shifted k-point, with the ions' part from the harmonic modes at Γ. One soft mode can dominate that part in a cell.", "known_error": "These weren't checked against measurements, and defect levels in a quenched cell's gap can inflate them. In 99 chalcogenide cells the electronic constant was a median 6% above that of a method in VASP, and the static one 9%. In this cell, the program warned that the k-points may be too few for this response.", "electronic_dielectric_constant": 6.85, "static_dielectric_constant": 11.5, "mean_born_charges_e": {"Ge": 2.36, "In": 2.92, "Se": -1.01}}, "run_times": ["r²SCAN+rVV10 relaxation, perturbation theory with a field and Allen–Feldman sums in our DFT code (100 atoms): 1,076 s on 16 vCPUs (AMD EPYC)."]}